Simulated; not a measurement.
{"formula": "ZrNi3", "space_group": "P6_3/mmc", "property": "electron–phonon coupling and superconductivity", "method": {"name": "Harmonic phonons and their coupling to the electrons by linear response in r²SCAN, without spin–orbit coupling, and then the isotropic Eliashberg equations, with an assumed μ* of 0.13, the conventional value (arXiv:cond-mat/9604124), which we take at the phonons' root mean square energy", "program": "dft", "known_error": "In our tests on 39 superconductors it gave 0.3 to 5.5 times the measured transition temperature, and typically 1.3 times, on 20 its λ was typically 1.5 times the value inferred from experiment, and a few metals that hardly superconduct, or don't, got transitions of up to 12 K."}, "notes": ["The mesh of phonons stands for a supercell 13 Å wide. The electrons' smearing of 0.4 eV, with which the phonons were calculated, can hide a weak charge-density wave. For the sums over the Fermi surface, the phonons and their coupling were interpolated onto a much denser mesh.", "A transition temperature of zero means that none was found down to 0.1 K."], "caution": "Some of these results are doubtful; see the notes after them.", "structure": {"cell": {"a": 5.269, "c": 4.267}, "sites": [["Zr", "2c", "1/3", "2/3", 0.25], ["Ni", "6h", 0.8448, 0.6896, 0.25]], "relaxed_in": "r²SCAN", "starting_structure": "a measured one from the Crystallography Open Database"}, "values": {"electron_phonon_coupling_lambda": 0.15, "lambda_by_the_element_that_moves": {"Zr": 0.04, "Ni": 0.11}, "three_lowest_branches_share_of_lambda_percent": 26, "most_strongly_coupled_share_of_the_zone_that_gives_half_of_lambda_percent": 19, "superconducting_temperature_K": 0.0, "superconducting_temperature_at_other_mu_star_K": {"0.10": 0, "0.16": 0}, "superconducting_temperature_anisotropic_K": 0.0, "sommerfeld_coefficient_with_phonon_enhancement_mJ_per_K2_per_mol_of_formula_units": 5.6, "states_of_both_spins_at_fermi_level_per_eV_per_atom": 0.51, "plasma_energy_eV": 2.4, "root_mean_square_fermi_speed_1e6_m_per_s": 0.23, "coupling_weighted_logarithmic_mean_phonon_energy_meV": 18, "coupling_weighted_root_mean_square_phonon_energy_meV": 23, "lambda_times_mean_square_phonon_energy_meV2": 77, "phonon_energy_below_which_half_of_lambda_lies_meV": 22, "highest_phonon_energy_meV": 33}, "ground_state": {"method": "r²SCAN", "program": "dft", "energy_above_hull_meV_per_atom": 0, "magnetic_order": "none"}, "notes_on_the_results": {"notes": ["The density of states is averaged over much less than 0.1 eV, and a mean over that range differs from it.", "With an eighth of the points on the mesh for the Fermi surface, λ comes out 11% higher. That is usually mostly the coarser mesh's own error, and no error bar. The density of states on the mesh for the Fermi surface is 4% above the converged one, so λ is probably about as much too high. The figure that is given for the states at the Fermi level is the converged one, and not the mesh's. The phonons' own mesh wasn't refined. The phonons were calculated directly at none of the wavevectors that would double the primitive cell, so an instability there could be missed.", "The Fermi level lies on a narrow peak, where the density of states is 74% above its mean over about 0.2 eV either way. The smeared phonons don't feel that peak, and scattering would wash it out, so λ may be too high."]}, "run_times": {"this_property": ["r²SCAN single point, 2 runs (8 atoms): 6 s (150 k-points) and 13 s (1,200 k-points) on 4 vCPUs (AMD EPYC).", "r²SCAN relaxation (8 atoms, 441 k-points, 3 steps): 11 s on 4 vCPUs (AMD EPYC).", "r²SCAN DFPT electron–phonon coupling with its ground state, Boltzmann resistivity and Eliashberg equations (8 atoms, 9×9×9 k-mesh, 3×3×3 q-mesh, 20×20×20 fine k- and q-mesh): 2.0 h on 60 vCPUs (Intel Xeon).", "Together these used 121 vCPU-hours."]}}